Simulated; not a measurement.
{"formula": "Zr3Rh", "space_group": "Cmcm", "property": "plasma frequency and Fermi velocity", "method": {"name": "r²SCAN", "program": "The DFT code and BoltzTraP2 26.3.1", "known_error": "In our tests on 28 metals, its plasma frequencies missed the measured ones by 13% in the median and were mostly too high, most of all in the magnets Fe and FeSn, at 1.7 and 2.6 times the measured."}, "notes": ["BoltzTraP2 interpolated the bands from 599 irreducible k-points. The sums over the Fermi surface are at 300 K, without spin–orbit coupling. The plasma frequency is Drude's, unscreened. All electrons are taken to have one mean free path λ, which isn't calculated. Correlations that make electrons heavier are left out."], "values": {"plasma_frequency_eV": 3.1, "rms_fermi_velocity_1e5_m_per_s": 2.79, "resistivity_times_mean_free_path_1e-16_ohm_m2": 16.1, "lowest_plasma_frequency_eV": 2.68, "highest_plasma_frequency_eV": 3.59, "resistivity_times_mean_free_path_along_best_axis_1e-16_ohm_m2": 13.6, "resistivity_times_mean_free_path_along_worst_axis_1e-16_ohm_m2": 17.9}, "structure": {"cell": {"a": 3.298, "b": 10.888, "c": 9.297}, "sites": [["Zr", "4c", 0, 0.0784, 0.25], ["Zr", "8f", 0, 0.368, 0.0488], ["Rh", "4c", 0, 0.7788, 0.25]], "relaxed_in": "r²SCAN", "starting_structure": "a calculated one from the Alexandria database"}, "ground_state": {"method": "r²SCAN", "program": "dft", "energy_above_hull_meV_per_atom": 0, "magnetic_order": "none"}, "notes_on_the_results": {"notes": ["The plasma frequency is 3.59 eV along a, 2.97 along c and 2.68 along b, with a root mean square of 3.10. On their own k-mesh, these sums have 0.99 states per eV and atom at the Fermi level.", "The resistivity times λ is 13.6 × 10⁻¹⁶ Ω m² along a, 17.6 along b and 17.9 along c, with a harmonic mean of 16.1."]}, "run_times": {"this_property": ["r²SCAN single point with band energies (8 atoms, 288 k-points, bands at 96 k-points): 17 s on 4 vCPUs (AMD EPYC).", "r²SCAN single point with band energies, 4 runs (8 atoms, 288 k-points): from 13 s (bands at 238 k-points) to 18 s (bands at 599 k-points) on 16 vCPUs (AMD EPYC), summing to 64 s.", "BoltzTraP2, band interpolation and Boltzmann transport, 3 runs (8 atoms, 8 bands): from 3 s (96 irreducible k-points) to 4 s (599 irreducible k-points) on 4 vCPUs (Intel Xeon), summing to 10 s.", "Together these used 19 vCPU-minutes."]}}